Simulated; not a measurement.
{"material": "amorphous SiO₂/largely crystalline HfO₂ with an oxide layer of 75% Mo and 25% P", "family": "dipole layers between amorphous silica and largely crystalline hafnia", "design": {"dopant": "Mo", "codopant": "P", "share": 25}, "added_cations_1e14_per_cm2": {"Mo": 5.44, "P": 1.81}, "method": "Learned potentials made this structure. NEP89 quenched the two films, and PET-MAD relaxed them, and then, with every mass set to 25 u, melted the middle of the stack at 5000 K, held it at 3200 K for 4.5 ps, cooled it to 1400 K in 9 ps and then to 100 K, and relaxed it. r²SCAN at 500 eV (PAW, Γ point, dipole correction) then relaxed it for up to 12 steps, towards 0.12 eV/Å. Atoms tagged 0 stayed where the potentials put them, and those tagged 2 moved as one body. The undoped stacks' and crystalline oxides' values were calculated beforehand in the DFT code, with the same PAW files. A threshold shift is the vacuum step of a blank, which is the same stack with a layer of HfO₂, less this stack's. In trials with P alone, no chain of bonds joined the silica to the hafnia in 3 of 16 cells. The shift of such a cell is that of two separate faces with the oxide between them, and not of a bonded gate stack.", "check_against_measurements": "This method missed its check: for six elements, differences between mean shifts were 0.32 V off, where 0.25 was allowed and predicting no change gives 0.44. That supports a large change's direction, and not its size. The other quantities are unchecked. No measured shift was compared for Mo. No measured shift was compared for P.", "limits": "There is no silicon channel, gate metal or fixed charge, and the layer was put at the interface by hand. The potentials have no explicit long-range electrostatics. PET-MAD's energies favour large dipoles more than r²SCAN's do, so it probably exaggerates differences between layers. The slab's free faces can set its gap. The melt's height is fixed by an assumed volume for each oxide, which the added thickness mostly repeats.", "note": "This is one small glass. Its step scatters from glass to glass by 0.6 to 1.2 V, depending on the layer, so only the mean of many is a prediction. A state's shares are as the DFT code divides it among the atoms, and another division would give other shares.", "zero_of_the_shifts": "The blank only adds HfO₂ to HfO₂, which should shift nothing, yet its vacuum step lies 0.26 ± 0.05 V from that of the stack with no layer, for an unknown cause. So the zero of these shifts is unsure by about that much, and those from the blank were mostly more negative than the measured ones. This layer's mean shift is negative from the blank and positive from the stack with no layer, so the calculation doesn't show which way it moves a threshold.", "r2SCAN": {"vacuum_step_hafnia_less_silica_eV": -1.607, "slab_gap_eV": 2.224, "highest_filled_state_shares": {"Si": 0.0, "O": 0.94, "Hf": 0.06, "P": 0.0, "Mo": 0.0}, "lowest_empty_state_shares": {"Si": 0.02, "O": 0.37, "Hf": 0.01, "P": 0.0, "Mo": 0.6}, "threshold_shift_V": 0.646, "largest_force_left_eV_per_angstrom": 0.063, "dopants": {"Mo": {"effective_coordination_number": 4.1, "oxygen_bond_angstrom": 1.797, "share_of_its_oxygens_on_Si": 0.27, "share_of_its_oxygens_on_Hf": 0.54}, "P": {"effective_coordination_number": 3.99, "oxygen_bond_angstrom": 1.541, "share_of_its_oxygens_on_Si": 0.0, "share_of_its_oxygens_on_Hf": 1.0}}, "Si_O_Si_bridges": 44, "oxygens_on_one_Si": 8, "O_O_bonds": 0}, "structure_from_the_learned_potentials": {"cell_angstrom": [10.5, 10.5, 31.0], "elements": "Si O Si O O Si Si O Si O O O O Si O Si O O O O Si O Si O O Si Si Si O O O O Si O O Si O O O Si O O O Si O Si O O O O O O O Si Si O O O O O O O Si Si Si O Si O O Si O O Hf Hf Hf Hf Hf O O O Hf Hf O Hf Hf O O O O O O Hf O O O O O O Hf Hf O Hf O O O O O O Hf O O O Hf O Hf O Hf Hf O O O O O Hf O Hf O O O O O Hf Hf O Hf Hf O O O O O O O O O O O P P O O O O O O Mo Mo Mo O O O O O O O Mo O Mo O O O O Mo O O", "tags": "1111001010010000000001011110000101010010101000101011001100011111111100112221222221112211211212121111121211121212221211212212121212211221211121221111111111111111111111111111111", "positions_angstrom": [[7.26, 4.773, 9.284], [4.745, 2.42, 11.98], [0.891, 1.871, 11.21], [8.576, 2.31, 20.924], [0.617, 8.298, 5.909], [5.634, 7.336, 8.589], [4.745, 4.954, 13.771], [6.863, 6.361, 9.039], [9.53, 8.783, 13.873], [8.092, 10.269, 7.985], [0.619, 5.64, 6.044], [4.913, 8.132, 9.825], [3.835, 1.949, 5.418], [0.667, 4.243, 6.874], [4.625, 6.351, 7.763], [8.202, 0.136, 6.39], [4.425, 3.103, 7.66], [7.179, 9.641, 5.578], [0.771, 4.534, 8.473], [8.822, 2.155, 8.619], [4.677, 1.736, 8.498], [6.363, 3.938, 10.361], [8.435, 2.931, 7.252], [2.437, 9.267, 9.83], [6.147, 4.096, 13.489], [3.002, 6.229, 11.668], [3.738, 1.361, 11.322], [1.352, 7.004, 6.504], [7.817, 1.752, 6.268], [5.42, 7.312, 5.417], [9.778, 3.491, 6.552], [10.314, 9.48, 10.499], [3.579, 0.453, 6.061], [8.79, 4.787, 9.878], [2.006, 3.444, 6.442], [3.762, 8.895, 10.685], [9.753, 10.49, 5.91], [1.272, 7.04, 8.138], [3.301, 7.818, 11.79], [5.799, 8.831, 5.983], [4.204, 10.298, 11.411], [2.869, 7.014, 5.956], [2.304, 1.719, 11.997], [7.788, 0.97, 9.033], [6.238, 1.427, 8.822], [0.658, 9.84, 6.406], [9.635, 5.135, 12.405], [2.009, 0.063, 5.852], [0.241, 6.473, 10.499], [0.725, 9.852, 8.015], [8.08, 0.448, 10.527], [8.44, 8.513, 15.047], [3.978, 0.544, 7.639], [3.627, 3.347, 6.264], [0.192, 6.348, 12.139], [1.11, 1.113, 9.8], [5.976, 8.555, 7.576], [4.214, 4.76, 5.665], [7.401, 4.099, 7.775], [1.694, 5.961, 12.585], [10.157, 7.531, 13.068], [3.76, 1.831, 9.796], [9.42, 4.078, 11.174], [1.23, 5.906, 9.306], [9.322, 10.402, 11.426], [4.268, 5.473, 12.316], [1.035, 10.009, 9.55], [0.377, 3.384, 10.968], [4.566, 9.791, 5.5], [4.319, 6.324, 6.16], [10.241, 1.095, 12.028], [2.654, 5.759, 10.127], [6.809, 4.376, 24.051], [9.396, 2.623, 25.15], [4.146, 9.625, 25.142], [0.348, 4.602, 18.39], [9.398, 9.622, 25.147], [8.249, 0.876, 25.575], [5.4, 6.124, 23.567], [2.678, 6.125, 23.762], [1.562, 4.376, 24.054], [5.245, 6.203, 21.48], [6.463, 3.094, 19.757], [0.112, 2.657, 21.361], [9.395, 6.121, 25.149], [5.44, 4.378, 25.526], [8.872, 7.51, 21.269], [4.384, 1.199, 21.106], [0.19, 7.878, 25.516], [3.956, 7.628, 21.172], [6.676, 0.088, 21.439], [1.562, 7.876, 24.046], [2.618, 9.683, 20.191], [8.248, 4.376, 25.578], [6.84, 1.419, 12.909], [0.189, 4.371, 25.524], [9.843, 9.046, 17.244], [1.463, 1.054, 21.908], [7.746, 9.695, 17.022], [3.48, 2.826, 21.806], [9.564, 4.458, 21.669], [6.811, 7.87, 24.048], [6.799, 5.647, 17.076], [2.675, 2.628, 23.766], [5.204, 9.544, 19.533], [0.93, 5.729, 19.87], [9.483, 4.061, 16.784], [0.151, 2.618, 23.568], [6.062, 1.121, 19.723], [7.93, 6.122, 23.756], [6.396, 8.037, 21.847], [5.397, 2.634, 23.566], [6.813, 0.876, 24.048], [2.675, 9.626, 23.754], [0.84, 9.614, 21.169], [5.438, 0.877, 25.515], [7.978, 9.149, 20.571], [4.731, 9.464, 21.462], [8.249, 7.868, 25.575], [6.885, 4.686, 21.923], [7.925, 2.627, 23.761], [2.999, 7.879, 25.573], [0.921, 1.714, 15.066], [4.146, 2.627, 25.152], [1.232, 7.84, 21.996], [1.56, 0.875, 24.048], [10.275, 6.613, 17.658], [2.999, 0.874, 25.574], [4.296, 4.449, 21.314], [0.148, 9.627, 23.562], [5.44, 7.876, 25.519], [3.413, 8.849, 18.571], [2.334, 3.138, 15.585], [2.998, 4.379, 25.583], [4.148, 6.126, 25.152], [10.406, 6.343, 21.404], [5.398, 9.621, 23.559], [8.972, 0.714, 16.265], [8.724, 4.73, 19.247], [7.585, 0.132, 18.816], [0.155, 6.121, 23.569], [1.707, 3.882, 21.939], [0.189, 0.87, 25.522], [7.922, 9.623, 23.766], [5.323, 6.095, 14.782], [1.876, 4.022, 17.207], [0.28, 9.53, 14.633], [0.22, 8.014, 18.036], [4.685, 0.787, 16.801], [0.094, 8.396, 19.527], [9.51, 10.309, 20.975], [0.504, 2.94, 19.501], [6.693, 7.717, 13.304], [8.748, 2.974, 14.41], [8.781, 9.629, 12.716], [6.54, 2.888, 12.176], [7.887, 3.92, 20.559], [9.458, 4.349, 15.056], [3.877, 1.712, 15.883], [4.837, 1.497, 18.158], [6.421, 8.127, 16.337], [8.251, 5.843, 14.74], [1.16, 0.419, 17.362], [7.586, 8.151, 18.598], [0.7, 4.32, 14.696], [6.914, 7.096, 14.841], [8.348, 3.033, 11.738], [0.197, 0.356, 15.975], [4.532, 7.187, 18.075], [1.718, 8.187, 17.683], [3.591, 4.145, 14.483], [6.31, 6.026, 19.752], [6.301, 6.848, 18.163], [6.092, 0.355, 16.334], [3.851, 9.997, 17.027]]}, "structure_after_r2SCAN": {"cell_angstrom": [10.5, 10.5, 31.0], "elements": "Si O Si O O Si Si O Si O O O O Si O Si O O O O Si O Si O O Si Si Si O O O O Si O O Si O O O Si O O O Si O Si O O O O O O O Si Si O O O O O O O Si Si Si O Si O O Si O O Hf Hf Hf Hf Hf O O O Hf Hf O Hf Hf O O O O O O Hf O O O O O O Hf Hf O Hf O O O O O O Hf O O O Hf O Hf O Hf Hf O O O O O Hf O Hf O O O O O Hf Hf O Hf Hf O O O O O O O O O O O P P O O O O O O Mo Mo Mo O O O O O O O Mo O Mo O O O O Mo O O", "tags": "1111001010010000000001011110000101010010101000101011001100011111111100112221222221112211211212121111121211121212221211212212121212211221211121221111111111111111111111111111111", "positions_angstrom": [[7.264, 4.777, 9.282], [4.782, 2.379, 11.987], [0.913, 1.892, 11.186], [7.957, 2.085, 20.636], [0.617, 8.298, 5.909], [5.634, 7.336, 8.589], [4.77, 4.896, 13.798], [6.863, 6.361, 9.039], [9.563, 8.782, 13.844], [8.092, 10.269, 7.985], [0.619, 5.64, 6.044], [4.917, 8.137, 9.819], [3.835, 1.949, 5.418], [0.667, 4.243, 6.874], [4.625, 6.351, 7.763], [8.202, 0.136, 6.39], [4.425, 3.103, 7.66], [7.179, 9.641, 5.578], [0.771, 4.534, 8.473], [8.822, 2.155, 8.619], [4.677, 1.736, 8.498], [6.374, 3.93, 10.354], [8.435, 2.931, 7.252], [2.428, 9.229, 9.849], [6.178, 4.051, 13.505], [3.032, 6.178, 11.669], [3.748, 1.352, 11.326], [1.352, 7.004, 6.504], [7.817, 1.752, 6.268], [5.42, 7.312, 5.417], [9.778, 3.491, 6.552], [10.324, 9.493, 10.488], [3.579, 0.453, 6.061], [8.795, 4.817, 9.871], [2.006, 3.444, 6.442], [3.761, 8.871, 10.695], [9.753, 10.49, 5.91], [1.272, 7.04, 8.138], [3.348, 7.765, 11.793], [5.799, 8.831, 5.983], [4.181, 10.28, 11.42], [2.869, 7.014, 5.956], [2.316, 1.744, 11.992], [7.788, 0.97, 9.033], [6.238, 1.427, 8.822], [0.658, 9.84, 6.406], [9.676, 5.132, 12.401], [2.009, 0.063, 5.852], [0.278, 6.473, 10.498], [0.725, 9.852, 8.015], [8.089, 0.454, 10.524], [8.411, 8.449, 14.94], [3.978, 0.544, 7.639], [3.627, 3.347, 6.264], [0.233, 6.342, 12.133], [1.142, 1.112, 9.789], [5.976, 8.555, 7.576], [4.214, 4.76, 5.665], [7.401, 4.099, 7.775], [1.721, 5.919, 12.583], [10.232, 7.543, 13.056], [3.771, 1.819, 9.801], [9.437, 4.097, 11.155], [1.253, 5.899, 9.3], [9.344, 10.421, 11.412], [4.259, 5.375, 12.336], [1.051, 10.008, 9.546], [0.392, 3.399, 10.933], [4.566, 9.791, 5.5], [4.319, 6.324, 6.16], [10.26, 1.118, 12.002], [2.678, 5.734, 10.12], [6.428, 4.016, 23.871], [9.015, 2.263, 24.969], [3.765, 9.265, 24.962], [0.207, 4.372, 18.359], [9.017, 9.262, 24.967], [7.868, 0.516, 25.395], [5.019, 5.764, 23.386], [2.297, 5.765, 23.582], [1.181, 4.016, 23.873], [4.881, 5.894, 21.253], [6.223, 3.084, 19.34], [-0.459, 2.147, 21.189], [9.014, 5.762, 24.969], [5.059, 4.019, 25.346], [8.692, 7.403, 21.233], [4.16, 0.972, 20.976], [-0.192, 7.518, 25.335], [3.788, 7.349, 20.492], [6.424, -0.116, 21.483], [1.181, 7.516, 23.866], [2.456, 9.405, 20.222], [7.867, 4.016, 25.397], [6.909, 1.396, 12.873], [-0.192, 4.011, 25.343], [9.729, 8.83, 17.134], [1.159, 0.74, 21.736], [7.625, 9.557, 17.038], [2.991, 2.497, 21.583], [9.116, 4.04, 21.559], [6.43, 7.511, 23.867], [6.794, 5.425, 16.978], [2.294, 2.268, 23.585], [5.105, 9.406, 19.464], [0.751, 5.477, 19.844], [9.388, 3.862, 16.74], [-0.23, 2.258, 23.387], [6.006, 1.064, 19.77], [7.549, 5.762, 23.575], [6.034, 7.7, 21.713], [5.016, 2.274, 23.386], [6.432, 0.516, 23.867], [2.294, 9.266, 23.574], [0.573, 9.269, 21.046], [5.057, 0.517, 25.334], [7.722, 8.988, 20.553], [4.443, 9.262, 21.281], [7.868, 7.509, 25.395], [6.48, 4.423, 21.732], [7.544, 2.267, 23.581], [2.618, 7.519, 25.392], [0.881, 1.65, 15.286], [3.765, 2.267, 24.972], [0.934, 7.457, 21.829], [1.179, 0.515, 23.868], [10.184, 6.392, 17.543], [2.618, 0.514, 25.393], [3.854, 4.154, 21.21], [-0.233, 9.267, 23.382], [5.059, 7.516, 25.338], [3.315, 8.501, 18.596], [2.36, 3.048, 15.656], [2.617, 4.019, 25.402], [3.766, 5.766, 24.971], [10.031, 5.961, 21.273], [5.017, 9.261, 23.379], [8.882, 0.601, 16.352], [8.572, 4.861, 19.264], [7.421, -0.056, 18.835], [-0.226, 5.761, 23.388], [1.213, 3.494, 21.769], [-0.192, 0.511, 25.341], [7.541, 9.263, 23.585], [5.357, 6.102, 14.722], [1.845, 3.831, 17.314], [0.263, 9.526, 14.667], [0.097, 7.801, 17.92], [4.56, 0.571, 16.868], [-0.101, 8.199, 19.402], [9.297, 10.245, 20.887], [0.05, 2.667, 19.401], [6.842, 7.534, 13.118], [8.849, 2.863, 14.304], [8.82, 9.639, 12.698], [6.568, 2.867, 12.164], [7.514, 3.884, 20.314], [9.496, 4.227, 15.029], [3.761, 1.516, 15.947], [4.749, 1.306, 18.195], [6.481, 7.947, 16.283], [8.303, 5.722, 14.697], [1.011, 0.212, 17.537], [7.446, 7.963, 18.607], [0.753, 4.25, 14.748], [7.008, 7.006, 14.699], [8.37, 3.054, 11.72], [0.116, 0.254, 16.103], [4.502, 6.98, 17.804], [1.605, 7.976, 17.639], [3.674, 4.067, 14.588], [6.096, 5.742, 19.618], [6.239, 6.629, 18.024], [5.961, 0.153, 16.358], [3.726, 9.791, 17.101]]}, "run_times": ["melt and quench of 2 cells with the learned potential PET-MAD, 64 runs (175 atoms): 2,249 to 5,786 s each on 4 vCPUs (AMD EPYC, Intel Xeon).", "r²SCAN relaxation, 127 runs (175 atoms): 171 to 1,363 s each on 16 vCPUs (AMD EPYC, Intel Xeon).", "HSE06 single point, 3 runs (175 atoms): 626 to 751 s each on 16 vCPUs (AMD EPYC).", "r²SCAN relaxation (175 atoms): 1,046 s on 16 vCPUs (Intel Xeon)."]}